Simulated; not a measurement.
{"material": "amorphous SiO₂/largely crystalline HfO₂ with an oxide layer of 75% Pr and 25% Ba", "family": "dipole layers between amorphous silica and largely crystalline hafnia", "design": {"dopant": "Ba", "codopant": "Pr", "share": 75}, "added_cations_1e14_per_cm2": {"Ba": 1.81, "Pr": 5.44}, "method": "Learned potentials made this structure. NEP89 quenched the two films, and PET-MAD relaxed them, and then, with every mass set to 25 u, melted the middle of the stack at 5000 K, held it at 3200 K for 4.5 ps, cooled it to 1400 K in 9 ps and then to 100 K, and relaxed it. r²SCAN in our DFT code at 500 eV (PAW, Γ point, dipole correction) then relaxed it for up to 12 steps, towards 0.12 eV/Å. Atoms tagged 0 stayed where the potentials put them, and those tagged 2 moved as one body. The undoped stacks' and crystalline oxides' values were calculated beforehand in our DFT code, with the same PAW files. A threshold shift is the vacuum step of a blank, which is the same stack with a layer of HfO₂, less this stack's. The learned potential is poor for open 4f shells, so it melted La in place of Pr, and only the DFT relaxation tells the two apart. There Pr is trivalent, with its 4f electrons held in the core, so their levels are left out of the gap.", "check_against_measurements": "This method missed its check: for six elements, differences between mean shifts were 0.32 V off, where 0.25 was allowed and predicting no change gives 0.44. That supports a large change's direction, and not its size. The other quantities are unchecked. No measured shift was compared for Ba. No measured shift was compared for Pr.", "limits": "There is no silicon channel, gate metal or fixed charge, and the layer was put at the interface by hand. The potentials have no explicit long-range electrostatics. PET-MAD's energies favour large dipoles more than r²SCAN's do, so it probably exaggerates differences between layers. The slab's free faces can set its gap. The melt's height is fixed by an assumed volume for each oxide, which the added thickness mostly repeats.", "note": "This is one small glass. Its step scatters from glass to glass by 0.6 to 1.2 V, depending on the layer, so only the mean of many is a prediction. A state's shares are as our DFT code divides it among the atoms, and another division would give other shares.", "caution": "Some of these results are doubtful; see the notes after them.", "zero_of_the_shifts": "The blank only adds HfO₂ to HfO₂, which should shift nothing, yet its vacuum step lies 0.26 ± 0.05 V from that of the stack with no layer, for an unknown cause. So the zero of these shifts is unsure by about that much, and those from the blank were mostly more negative than the measured ones.", "threshold_shift_of_all_cells_V": {"mean": -0.905, "standard_error": 0.081, "cells": 128, "mean_from_the_stack_with_no_layer": -0.641}, "r2SCAN": {"vacuum_step_hafnia_less_silica_eV": -1.173, "slab_gap_eV": 4.215, "highest_filled_state_shares": {"O": 0.95, "Si": 0.04, "Hf": 0.0, "Ba": 0.0, "Pr": 0.01}, "lowest_empty_state_shares": {"O": 0.4, "Si": 0.0, "Hf": 0.6, "Ba": 0.0, "Pr": 0.0}, "threshold_shift_V": 0.157, "largest_force_left_eV_per_angstrom": 0.104, "dopants": {"Ba": {"effective_coordination_number": 5.52, "oxygen_bond_angstrom": 2.708, "share_of_its_oxygens_on_Si": 0.82, "share_of_its_oxygens_on_Hf": 0.18}, "Pr": {"effective_coordination_number": 5.55, "oxygen_bond_angstrom": 2.414, "share_of_its_oxygens_on_Si": 0.59, "share_of_its_oxygens_on_Hf": 0.48}}, "Si_O_Si_bridges": 39, "oxygens_on_one_Si": 18, "O_O_bonds": 0}, "structure_from_the_learned_potentials": {"cell_angstrom": [10.5, 10.5, 30.0], "elements": "O Si O O O Si Si Si Si O O Si O O O O Si O O O O O O Si O Si O O O O O Si O O O O Si O O Si O O Si O Si Si O O O Si Si Si Si O Si Si O Si O O O Si Si O O O O O O O O O O Hf O O O Hf Hf Hf O O O Hf O O O O Hf Hf Hf Hf O Hf Hf O O O O O Hf Hf O O O Hf Hf Hf O O O O O O O Hf O O O O O O O Hf O O Hf Hf Hf O O Hf O O O O Hf O O O O O O Hf Ba Pr O Ba Pr O O Pr O O Pr Pr O O O O O O Pr", "tags": "1001110111111100000110001101011101111010101110000101000111010000011100012222111221212111111121221122212122212222111211122112121221112211221122121111111111111111111", "positions_angstrom": [[10.499, 4.096, 18.951], [4.524, 10.298, 6.065], [1.972, 4.996, 6.611], [3.045, 10.492, 9.86], [3.097, 3.503, 12.593], [5.43, 7.098, 15.91], [3.104, 3.962, 7.181], [2.313, 6.929, 14.985], [4.701, 3.435, 12.266], [1.141, 8.639, 10.316], [8.517, 7.106, 13.105], [1.766, 10.098, 10.77], [5.475, 3.914, 13.623], [0.326, 4.654, 10.668], [4.598, 0.019, 7.703], [3.506, 0.895, 5.402], [0.924, 6.164, 7.076], [7.426, 4.479, 6.458], [9.435, 8.549, 8.775], [2.233, 10.011, 12.304], [9.165, 2.63, 10.7], [1.912, 10.171, 7.007], [0.801, 6.593, 8.645], [9.848, 1.529, 6.409], [1.738, 5.65, 14.201], [8.225, 6.644, 11.565], [3.828, 8.836, 5.841], [9.45, 0.552, 16.193], [4.62, 3.964, 6.514], [0.469, 1.783, 18.005], [5.114, 6.473, 9.316], [0.018, 7.698, 9.602], [3.237, 8.404, 8.36], [3.821, 6.632, 15.652], [6.793, 7.33, 11.189], [2.473, 8.168, 13.978], [3.061, 9.701, 13.702], [7.57, 10.186, 7.658], [8.417, 8.474, 15.381], [2.565, 8.672, 6.885], [8.964, 0.64, 12.491], [9.697, 3.078, 6.816], [7.96, 7.103, 14.646], [3.989, 7.12, 11.56], [5.234, 7.458, 10.62], [2.15, 1.126, 6.285], [9.974, 0.565, 7.722], [9.91, 5.659, 6.692], [6.497, 2.114, 7.045], [4.802, 4.898, 9.382], [7.138, 0.727, 6.475], [9.494, 1.09, 11.045], [8.919, 4.444, 7.164], [8.658, 4.427, 8.783], [4.135, 9.626, 8.988], [9.315, 4.211, 10.32], [5.243, 9.013, 9.995], [10.081, 1.964, 16.623], [6.092, 4.233, 8.66], [0.567, 0.7, 10.743], [2.488, 2.455, 7.181], [8.942, 10.105, 8.541], [6.124, 3.7, 7.117], [1.508, 7.546, 6.402], [8.492, 1.073, 5.63], [8.236, 5.051, 11.276], [8.601, 0.201, 9.994], [9.591, 7.162, 10.816], [3.309, 4.565, 8.646], [6.03, 0.002, 5.529], [0.724, 1.404, 5.552], [4.69, 4.455, 10.934], [3.577, 2.737, 22.78], [5.327, 3.854, 23.061], [0.08, 5.264, 22.58], [5.321, 5.224, 24.53], [1.828, 9.437, 20.889], [7.071, 0.255, 20.439], [7.032, 5.52, 20.497], [7.08, 1.271, 24.171], [7.078, 0.014, 22.589], [3.652, 4.197, 19.14], [1.826, 10.474, 24.543], [5.33, 2.793, 19.232], [7.075, 7.988, 22.772], [5.274, 6.694, 20.687], [10.309, 9.413, 18.891], [1.799, 6.632, 20.356], [3.983, 5.031, 17.309], [3.522, 0.241, 20.402], [8.672, 2.966, 19.15], [1.854, 2.934, 19.103], [3.566, 5.264, 22.58], [8.791, 8.023, 19.37], [8.831, 3.852, 23.064], [8.824, 5.227, 24.531], [8.949, 1.369, 20.367], [5.376, 4.102, 20.93], [8.833, 10.475, 24.541], [5.328, 10.475, 24.544], [5.325, 9.105, 23.071], [3.54, 5.633, 20.548], [3.574, 0.013, 22.587], [3.753, 9.412, 18.916], [0.08, 2.737, 22.782], [3.571, 6.516, 24.165], [1.828, 3.855, 23.068], [0.096, 0.103, 20.488], [0.079, 0.015, 22.583], [0.074, 7.989, 22.775], [5.331, 2.417, 24.591], [1.82, 7.668, 24.595], [6.991, 1.589, 18.745], [8.855, 6.653, 20.84], [5.424, 9.351, 20.867], [3.579, 1.268, 24.171], [5.329, 1.352, 20.683], [8.786, 4.124, 20.889], [10.203, 6.706, 18.634], [1.83, 2.417, 24.598], [5.325, 7.665, 24.593], [7.168, 9.423, 18.882], [1.351, 7.238, 16.255], [7.072, 6.518, 24.16], [1.629, 1.428, 20.448], [7.07, 5.263, 22.576], [5.394, 8.126, 19.134], [8.826, 9.105, 23.067], [0.08, 1.266, 24.171], [6.708, 1.32, 14.954], [5.83, 5.687, 16.597], [0.061, 5.509, 20.431], [7.082, 2.738, 22.777], [8.821, 7.667, 24.592], [7.116, 6.916, 18.966], [3.55, 1.715, 18.906], [1.823, 9.105, 23.068], [3.573, 7.988, 22.781], [8.825, 3.007, 17.065], [1.792, 4.119, 20.876], [1.824, 5.225, 24.542], [8.829, 2.418, 24.598], [8.778, 9.368, 20.968], [0.074, 6.519, 24.165], [10.399, 9.745, 14.166], [2.216, 5.469, 11.774], [5.008, 3.294, 17.1], [2.838, 2.541, 14.978], [1.767, 8.155, 18.49], [8.453, 5.713, 15.337], [4.64, 9.84, 13.604], [7.248, 10.306, 16.534], [5.562, 8.353, 16.909], [7.029, 4.144, 18.981], [0.007, 5.14, 16.477], [6.802, 3.688, 15.497], [3.875, 6.675, 18.565], [2.164, 4.268, 17.062], [6.308, 7.215, 14.561], [2.323, 0.116, 14.798], [0.321, 2.846, 15.504], [5.289, 2.009, 11.818], [6.453, 0.452, 12.773]]}, "structure_after_r2SCAN": {"cell_angstrom": [10.5, 10.5, 30.0], "elements": "O Si O O O Si Si Si Si O O Si O O O O Si O O O O O O Si O Si O O O O O Si O O O O Si O O Si O O Si O Si Si O O O Si Si Si Si O Si Si O Si O O O Si Si O O O O O O O O O O Hf O O O Hf Hf Hf O O O Hf O O O O Hf Hf Hf Hf O Hf Hf O O O O O Hf Hf O O O Hf Hf Hf O O O O O O O Hf O O O O O O O Hf O O Hf Hf Hf O O Hf O O O O Hf O O O O O O Hf Ba Pr O Ba Pr O O Pr O O Pr Pr O O O O O O Pr", "tags": "1001110111111100000110001101011101111010101110000101000111010000011100012222111221212111111121221122212122212222111211122112121221112211221122121111111111111111111", "positions_angstrom": [[10.404, 3.8, 18.436], [4.524, 10.298, 6.065], [1.972, 4.996, 6.611], [3.034, 10.492, 9.85], [3.036, 3.197, 12.295], [5.295, 6.791, 15.486], [3.104, 3.962, 7.181], [2.173, 6.623, 14.604], [4.649, 3.236, 12.054], [1.122, 8.659, 10.294], [8.574, 7.094, 13.019], [1.734, 10.116, 10.743], [5.332, 3.733, 13.43], [0.3, 4.583, 10.573], [4.598, 0.019, 7.703], [3.506, 0.895, 5.402], [0.924, 6.164, 7.076], [7.426, 4.479, 6.458], [9.435, 8.549, 8.775], [2.161, 10.025, 12.29], [9.105, 2.595, 10.738], [1.912, 10.171, 7.007], [0.801, 6.593, 8.645], [9.848, 1.529, 6.409], [1.568, 5.323, 13.886], [8.233, 6.609, 11.495], [3.828, 8.836, 5.841], [9.212, 0.225, 15.845], [4.62, 3.964, 6.514], [0.152, 1.425, 17.717], [5.155, 6.479, 9.236], [0.025, 7.699, 9.585], [3.237, 8.404, 8.36], [3.705, 6.326, 15.181], [6.813, 7.324, 11.125], [2.31, 7.815, 13.529], [3.014, 9.341, 13.541], [7.57, 10.186, 7.658], [8.308, 8.094, 15.405], [2.565, 8.672, 6.885], [8.905, 0.505, 12.458], [9.697, 3.078, 6.816], [7.898, 6.83, 14.492], [3.992, 7.039, 11.457], [5.24, 7.426, 10.569], [2.15, 1.126, 6.285], [9.974, 0.565, 7.722], [9.91, 5.659, 6.692], [6.497, 2.114, 7.045], [4.808, 4.913, 9.347], [7.138, 0.727, 6.475], [9.453, 1.052, 11.054], [8.919, 4.444, 7.164], [8.658, 4.427, 8.783], [4.135, 9.626, 8.988], [9.286, 4.157, 10.306], [5.249, 9.016, 9.999], [9.922, 1.603, 16.223], [6.092, 4.233, 8.66], [0.529, 0.71, 10.708], [2.488, 2.455, 7.181], [8.942, 10.105, 8.541], [6.124, 3.7, 7.117], [1.508, 7.546, 6.402], [8.492, 1.073, 5.63], [8.222, 5.01, 11.268], [8.555, 0.193, 9.979], [9.596, 7.11, 10.76], [3.309, 4.565, 8.646], [6.03, 0.002, 5.529], [0.724, 1.404, 5.552], [4.678, 4.425, 10.873], [3.458, 2.416, 22.262], [5.208, 3.532, 22.543], [-0.039, 4.942, 22.061], [5.201, 4.903, 24.012], [1.69, 9.114, 20.366], [6.955, -0.083, 19.943], [6.922, 5.188, 19.974], [6.96, 0.949, 23.652], [6.958, -0.307, 22.07], [3.559, 3.86, 18.66], [1.706, 10.153, 24.024], [5.226, 2.46, 18.728], [6.955, 7.666, 22.253], [5.158, 6.361, 20.193], [10.196, 9.084, 18.384], [1.682, 6.303, 19.889], [3.849, 4.682, 16.831], [3.393, -0.077, 19.894], [8.605, 2.615, 18.671], [1.738, 2.615, 18.624], [3.446, 4.943, 22.061], [8.673, 7.687, 18.82], [8.711, 3.531, 22.546], [8.704, 4.906, 24.013], [8.795, 1.048, 19.932], [5.271, 3.776, 20.421], [8.713, 10.154, 24.022], [5.208, 10.154, 24.026], [5.205, 8.784, 22.553], [3.426, 5.31, 20.042], [3.455, -0.308, 22.069], [3.631, 9.088, 18.437], [-0.04, 2.416, 22.263], [3.451, 6.194, 23.646], [1.708, 3.534, 22.549], [-0.033, -0.199, 19.946], [-0.041, -0.306, 22.065], [-0.046, 7.668, 22.256], [5.212, 2.096, 24.072], [1.7, 7.346, 24.076], [6.894, 1.234, 18.209], [8.732, 6.337, 20.317], [5.302, 9.019, 20.378], [3.459, 0.947, 23.652], [5.216, 1.02, 20.166], [8.69, 3.8, 20.374], [10.101, 6.362, 18.137], [1.71, 2.096, 24.08], [5.206, 7.344, 24.074], [7.019, 9.081, 18.406], [1.233, 6.922, 15.878], [6.953, 6.197, 23.642], [1.533, 1.101, 19.964], [6.95, 4.942, 22.057], [5.256, 7.79, 18.659], [8.706, 8.784, 22.549], [-0.04, 0.945, 23.653], [6.519, 1.06, 14.55], [5.691, 5.394, 16.195], [-0.064, 5.205, 19.919], [6.962, 2.417, 22.259], [8.701, 7.346, 24.073], [6.986, 6.576, 18.46], [3.426, 1.386, 18.387], [1.704, 8.784, 22.55], [3.453, 7.667, 22.262], [8.741, 2.755, 16.567], [1.681, 3.788, 20.362], [1.704, 4.904, 24.023], [8.709, 2.097, 24.079], [8.663, 9.029, 20.441], [-0.046, 6.198, 23.646], [10.31, 9.363, 14.003], [2.244, 5.243, 11.586], [4.896, 2.96, 16.643], [2.829, 2.026, 14.634], [1.655, 7.822, 18.073], [8.36, 5.362, 15.001], [4.587, 9.487, 13.361], [7.012, 10.005, 16.157], [5.383, 8.059, 16.468], [6.941, 3.787, 18.477], [-0.052, 4.755, 16.038], [6.732, 3.393, 15.181], [3.719, 6.339, 18.084], [2.068, 3.823, 16.627], [6.271, 6.933, 14.208], [2.348, -0.462, 14.826], [0.313, 2.365, 15.141], [5.31, 1.876, 11.527], [6.371, 0.19, 12.43]]}, "notes_on_the_results": {"known_limit": "Where our DFT code holds a lanthanide's 4f shell in the core, it uses pslibrary's PAW files with an added f projector. That projector was set by agreement with VASP, so a repeat in VASP isn't wholly independent. "}, "run_times": ["melt and quench of 2 cells with the learned potential PET-MAD, 64 runs (163 atoms): 4,009 to 5,451 s each on 4 vCPUs (AMD EPYC).", "r²SCAN relaxation in our DFT code, 128 runs (163 atoms): 138 to 1,197 s each on 16 vCPUs (AMD EPYC, Intel Xeon).", "HSE06 single point in our DFT code, 4 runs (163 atoms): 580 to 788 s each on 16 vCPUs (AMD EPYC)."]}